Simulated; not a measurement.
{"formula": "Ti2Ag3", "space_group": "P4/nmm", "property": "relaxed structure and formation energy", "method": {"name": "r²SCAN", "program": "dft", "known_error": "On alloys and other crystals with few anions or none in our tests, it missed measured formation enthalpies by 0.05 eV per atom and volumes by 1.5% on average. Its competing phases and elements may have used any of our builds. Put on one zero, their energies agreed within 0.13 meV per atom in nine of ten, but about one magnetic run in fifty ended in another state."}, "notes": ["A learned potential took the relaxation's first steps, and DFT finished it. No distortion of lower symmetry was looked for, except any that an order of spins or orbitals brings, so the crystal may be unstable against one.", "The hull is built from a list of measured and predicted phases of these elements, in the same method. Most of those were relaxed by a learned potential and then loosely by DFT, which in a few left the potential's cell as it was.", "In our tests the cohesive energies of 22 transition metals missed by 0.4 eV per atom on average, and a compound carries its elements' errors in proportion.", "The states at the Fermi level are averaged over about 0.1 eV.", "A label such as Ti1 counts that element's sites, in the structure's order.", "The formation energy is relative to ω-Ti (lower in r²SCAN than its usual form) and fcc Ag.", "r²SCAN can give a metal moments that are too large, or that the real one lacks, and can choose the wrong order."], "structure": {"origin_choice": 2, "cell": {"a": 3.337, "c": 15.177}, "sites": [["Ti", "2c", 0.25, 0.25, 0.0523], ["Ti", "2c", 0.25, 0.25, 0.6489], ["Ag", "2c", 0.25, 0.25, 0.253], ["Ag", "2c", 0.25, 0.25, 0.4503], ["Ag", "2c", 0.25, 0.25, 0.8481]], "relaxed_in": "r²SCAN", "before_relaxation": {"source": "a guess, made by putting other elements into another crystal's structure, and relaxing or resizing it with learned potentials", "space_group": "P4/nmm", "origin_choice": 2, "cell": {"a": 3.365, "c": 14.948}, "sites": [["Ti", "2c", 0.25, 0.25, 0.0531], ["Ti", "2c", 0.25, 0.25, 0.6469], ["Ag", "2c", 0.25, 0.25, 0.2551], ["Ag", "2c", 0.25, 0.25, 0.4511], ["Ag", "2c", 0.25, 0.25, 0.8451]]}}, "values": {"formation_energy_eV_per_atom": 0.02, "energy_above_hull_meV_per_atom": 64, "cohesive_energy_eV_per_atom": 3.58, "band_gap_eV": 0.0, "states_at_fermi_level_per_eV_per_atom": 0.41, "unenhanced_sommerfeld_coefficient_mJ_per_K2_per_mol_of_atoms": 0.97, "density_g_per_cm3": 8.24, "volume_Å3_per_atom": 16.91, "magnetic_order": "antiferromagnetic", "kind_of_order_is_decided_in_this_method": true, "net_moment_μB_per_formula_unit": 0.0, "dimensions_of_bonding": 3, "is_polar": false, "nearest_neighbours_Å": {"Ti–Ag": 2.79}, "neighbours": {"Ti1": "6 Ag (4 at 2.80, 1 at 3.05 and 1 at 3.10 Å) and 8 Ti (4 at 2.84 and 4 at 3.34 Å)", "Ti2": "10 Ag at 2.79 to 3.02 Å and 4 Ti at 3.34 Å", "Ag1": "5 Ti (4 at 2.79 and 1 at 3.05 Å) and 5 Ag (4 at 2.81 and 1 at 2.99 Å)", "Ag2": "5 Ti (4 at 2.80 and 1 at 3.01 Å) and 5 Ag (4 at 2.80 and 1 at 2.99 Å)", "Ag3": "6 Ti (4 at 2.80, 1 at 3.02 and 1 at 3.10 Å) and 4 Ag at 2.81 Å"}, "lowest_mixture_of_other_formulas": [{"formula": "TiAg", "space_group": "P4/nmm", "share_of_atoms": 0.8, "formation_energy_eV_per_atom": -0.054, "structure_is_from": "the Materials Project"}, {"formula": "Ag", "share_of_atoms": 0.2}], "energy_above_that_mixture_meV_per_atom": 64}, "notes_on_the_results": {"notes": ["Learned potentials relaxed some other structures of this formula and put them higher, and DFT didn't calculate them. The nearest is in space group I4/mmm, and is estimated to lie about 85 meV per atom higher.", "The relaxed crystal is itself among the listed phases, one built by analogy with a form of Ti₂Cu₃."]}, "run_times": {"relaxation_and_ground_state": ["The learned potential PET-MAD, first guess at the structure, which DFT may not use (10 atoms): 10 s on 4 vCPUs (Intel Xeon).", "r²SCAN single point, 6 runs (10 atoms): from 9 s (50 k-points, spin-polarised) to 62 s (512 k-points, spin-polarised) on 4 vCPUs (AMD EPYC), summing to 2.6 min.", "r²SCAN single point, 5 runs (spin-polarised, light settings): from 9 s (20 atoms, 128 k-points) to 49 s (40 atoms, 64 k-points) on 16 vCPUs (AMD EPYC), summing to 1.9 min.", "r²SCAN relaxation (10 atoms, 256 k-points, spin-polarised, 6 steps): 19 s on 16 vCPUs (Intel Xeon).", "r²SCAN single point with band energies (10 atoms, 512 k-points, bands at 141 k-points, spin-polarised): 22 s on 16 vCPUs (AMD EPYC).", "Together these used 53 vCPU-minutes."]}}